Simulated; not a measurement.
{"formula": "Mg3Pd3Sn", "space_group": "Cmmm", "property": "Bader charges", "method": {"name": "r²SCAN, with Bader's analysis of the density", "program": "our DFT code", "known_error": "In our tests on over 100 crystals, our DFT code's and VASP's mean charges of an element differed by 0.01 e in the median, and by about 0.3 e at most, in perchlorates, where our DFT code's match a calculation with all the electrons."}, "notes": ["Sites are numbered by element in the order of the structure's list, and are given only where an element's atoms differ by 0.05 e or more.", "A Bader charge is not an oxidation state: in a salt it's usually smaller, and in an alloy it also counts how the atoms share the space.", "Our own script averages the atoms' charges, and gives any maximum of the density on a bond between two like atoms of a non-metal or metalloid to those atoms.", "Electrons between the atoms, as in an electride, count as an atom's unless the density has a maximum there.", "The values leave out spin–orbit coupling."], "structure": {"cell": {"a": 9.116, "b": 9.099, "c": 6.12}, "sites": [["Mg", "4g", 0.248, 0, 0], ["Mg", "4i", 0, 0.2421, 0], ["Mg", "4j", 0, 0.2595, 0.5], ["Pd", "4k", 0, 0, 0.2628], ["Pd", "8m", 0.25, 0.25, 0.2456], ["Sn", "4h", 0.2622, 0, 0.5]], "relaxed_in": "r²SCAN", "starting_structure": "a calculated one from the Alexandria database"}, "values": {"mean_charges_e": {"Mg": 1.55, "Pd": -1.53, "Sn": -0.05}, "charges_of_unlike_sites_e": {"Pd1": -1.28, "Pd2": -1.66}, "mean_basin_volumes_Å3": {"Mg": 6.7, "Pd": 27.1, "Sn": 25.5}}, "ground_state": {"method": "r²SCAN", "program": "our DFT code", "energy_above_hull_meV_per_atom": 49, "magnetic_order": "none"}, "run_times": {"this_property": ["Our DFT code, r²SCAN single point with Bader charges (14 atoms, 360 k-points): 18 s on 16 vCPUs (Intel Xeon)."]}}